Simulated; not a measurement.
{"formula": "Zr2P", "space_group": "Cmmm", "property": "electric field gradients and quadrupole couplings", "method": {"name": "r²SCAN", "program": "dft", "known_error": "In our tests on 74 crystals, 83 quadrupole couplings of various elements lay typically 10% from the measured ones, and within 25% four times in five, though small ones can be far off."}, "notes": ["The gradients are for atoms at rest. Vzz is the tensor's principal value of largest size. A coupling is the size of eQVzz/h, for the isotope's tabulated quadrupole moment Q (Stone, IAEA, INDC(NDS)-0833, 2021). A site's number counts its element's sites in the structure's order."], "caution": "Some of these results are doubtful; see the notes after them.", "values": {"sites": {"Zr1": {"Vzz_1e21_V_per_m2": 11.4, "asymmetry": 0.1, "Vzz_axis": "at 89° to its shortest bond (to P)", "isotope": "91Zr", "quadrupole_coupling_size_MHz": 48.6, "highest_NQR_line_MHz": 14.5}, "Zr2": {"Vzz_1e21_V_per_m2": -0.5, "asymmetry": 0.42, "Vzz_axis": "along c", "isotope": "91Zr", "quadrupole_coupling_size_MHz": 2.11, "highest_NQR_line_MHz": 0.613}, "Zr3": {"Vzz_1e21_V_per_m2": -3.43, "asymmetry": 0.4, "Vzz_axis": "along a", "isotope": "91Zr", "quadrupole_coupling_size_MHz": 14.6, "highest_NQR_line_MHz": 4.25}, "Zr4": {"Vzz_1e21_V_per_m2": -6.01, "asymmetry": 0.02, "Vzz_axis": "along c", "isotope": "91Zr", "quadrupole_coupling_size_MHz": 25.6, "highest_NQR_line_MHz": 7.67}, "Zr5": {"Vzz_1e21_V_per_m2": -1.83, "asymmetry": 0.38, "Vzz_axis": "along c", "isotope": "91Zr", "quadrupole_coupling_size_MHz": 7.77, "highest_NQR_line_MHz": 2.27}, "Zr6": {"Vzz_1e21_V_per_m2": -3.53, "asymmetry": 0.05, "Vzz_axis": "along c", "isotope": "91Zr", "quadrupole_coupling_size_MHz": 15.0, "highest_NQR_line_MHz": 4.51}, "Zr7": {"Vzz_1e21_V_per_m2": -4.31, "asymmetry": 0.22, "Vzz_axis": "along b", "isotope": "91Zr", "quadrupole_coupling_size_MHz": 18.3, "highest_NQR_line_MHz": 5.45}, "Zr8": {"Vzz_1e21_V_per_m2": -10.4, "asymmetry": 0.27, "Vzz_axis": "along c", "isotope": "91Zr", "quadrupole_coupling_size_MHz": 44.2, "highest_NQR_line_MHz": 13.1}, "Zr9": {"Vzz_1e21_V_per_m2": -2.49, "asymmetry": 0.32, "Vzz_axis": "at 47° to its shortest bond (to P)", "isotope": "91Zr", "quadrupole_coupling_size_MHz": 10.6, "highest_NQR_line_MHz": 3.12}, "Zr10": {"Vzz_1e21_V_per_m2": 7.35, "asymmetry": 0.53, "Vzz_axis": "along c", "isotope": "91Zr", "quadrupole_coupling_size_MHz": 31.3, "highest_NQR_line_MHz": 8.95}, "Zr11": {"Vzz_1e21_V_per_m2": 6.77, "asymmetry": 0.51, "Vzz_axis": "along c", "isotope": "91Zr", "quadrupole_coupling_size_MHz": 28.8, "highest_NQR_line_MHz": 8.26}, "Zr12": {"Vzz_1e21_V_per_m2": 2.56, "asymmetry": 0.38, "Vzz_axis": "at 63° to its shortest bond (to P)", "isotope": "91Zr", "quadrupole_coupling_size_MHz": 10.9, "highest_NQR_line_MHz": 3.19}, "Zr13": {"Vzz_1e21_V_per_m2": 3.03, "asymmetry": 0.2, "Vzz_axis": "at 71° to its shortest bond (to P)", "isotope": "91Zr", "quadrupole_coupling_size_MHz": 12.9, "highest_NQR_line_MHz": 3.83}, "P1": {"Vzz_1e21_V_per_m2": -2.77, "asymmetry": 0.09}, "P2": {"Vzz_1e21_V_per_m2": 1.13, "asymmetry": 0.22}, "P3": {"Vzz_1e21_V_per_m2": -2.37, "asymmetry": 0.26}, "P4": {"Vzz_1e21_V_per_m2": -0.94, "asymmetry": 0.88}, "P5": {"Vzz_1e21_V_per_m2": 2.4, "asymmetry": 0.74}}}, "structure": {"cell": {"a": 19.122, "b": 29.575, "c": 3.633}, "sites": [["Zr", "4e", 0.25, 0.25, 0], ["Zr", "4g", 0.1065, 0, 0], ["Zr", "4g", 0.3836, 0, 0], ["Zr", "4h", 0.25, 0, 0.5], ["Zr", "4i", 0, 0.2216, 0], ["Zr", "4j", 0, 0.058, 0.5], ["Zr", "4j", 0, 0.3085, 0.5], ["Zr", "4j", 0, 0.4485, 0.5], ["Zr", "8p", 0.0806, 0.3815, 0], ["Zr", "8p", 0.0896, 0.1216, 0], ["Zr", "8p", 0.2476, 0.0828, 0], ["Zr", "8q", 0.1297, 0.2166, 0.5], ["Zr", "8q", 0.1891, 0.3304, 0.5], ["P", "4j", 0, 0.1557, 0.5], ["P", "8p", 0.107, 0.2855, 0], ["P", "8p", 0.2056, 0.1672, 0], ["P", "8q", 0.1444, 0.0631, 0.5], ["P", "8q", 0.1502, 0.431, 0.5]], "relaxed_in": "r²SCAN", "starting_structure": "a calculated one from the Materials Project"}, "ground_state": {"method": "r²SCAN", "program": "dft", "energy_above_hull_meV_per_atom": 6, "magnetic_order": "none"}, "notes_on_the_results": {"notes": ["At P1, P2, P3, P4 and P5, a coarser mesh of k-points may change the gradient by up to a quarter, or by 0.04 × 10²¹ V/m² where it is small.", "Where the asymmetry is near 1, Vzz's sign and axis say little."]}, "run_times": {"this_property": ["r²SCAN single point with electric field gradients, 2 runs (54 atoms): 52 s (64 k-points) and 76 s (126 k-points) on 16 vCPUs (AMD EPYC)."]}}